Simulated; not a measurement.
{"formula": "Ca6CoN5", "space_group": "P6_3/mcm", "property": "shifts of the vibrations at Γ with pressure", "method": {"name": "harmonic modes at Γ, from force constants by displacements in r²SCAN, in cells with 2% less and more volume, with the shape and atoms relaxed, in the same magnetic order", "program": "The DFT code, with our own scripts for the modes and their slopes", "known_error": "We haven't tested a magnet's slopes against measurement, but in 14 insulators without moments, half of 62 measured slopes, all under 10 cm⁻¹ per GPa, were met within 0.4."}, "notes": ["A Grüneisen parameter is −d ln ν/d ln V, and a slope is that times the frequency over the bulk modulus, both at zero pressure and 0 K.", "In our tests, two codes' Grüneisen parameters differed by up to 0.15 for lines above 170 cm⁻¹, and mostly by up to 0.4 for those from 90 to 150, and none under 90 was compared. For a line near 90 cm⁻¹ that pressure softens fast, they were −5.9 and −4.4.", "Polar modes are taken at their transverse frequencies.", "The magnetic order lowers the symmetry, and so splits some lines. Their means are given.", "The remaining notes are on the crystal's structure and ground state.", "r²SCAN can choose the wrong magnetic order, or give one to a crystal that really has none."], "caution": "The crystal's structure or ground state is in some doubt; see the notes after the results.", "values": {"highest_mode_slope_cm-1_per_GPa": 7.2, "highest_mode_gruneisen_parameter": 0.85, "least_gruneisen_parameter_of_modes_from_50_cm-1": -0.1, "modes": [{"frequency_cm-1": 64, "symmetry": "E2u", "allowed_in": "neither Raman nor infrared", "gruneisen_parameter": 3.4, "slope_cm-1_per_GPa": 2.6, "kinetic_energy_and_motion": "Ca 86%"}, {"frequency_cm-1": 94, "symmetry": "E2g", "allowed_in": "Raman", "gruneisen_parameter": 0.9, "slope_cm-1_per_GPa": 1.0, "kinetic_energy_and_motion": "Ca 53%, Co 29%, N 18%"}, {"frequency_cm-1": 116, "symmetry": "A2u", "allowed_in": "infrared", "gruneisen_parameter": -0.1, "slope_cm-1_per_GPa": -0.1, "kinetic_energy_and_motion": "Ca 63%, Co 34%"}, {"frequency_cm-1": 118, "symmetry": "E1g", "allowed_in": "Raman", "gruneisen_parameter": 1.4, "slope_cm-1_per_GPa": 1.9, "kinetic_energy_and_motion": "Ca 89%"}, {"frequency_cm-1": 134, "symmetry": "B2g", "allowed_in": "neither Raman nor infrared", "gruneisen_parameter": 0.0, "slope_cm-1_per_GPa": 0.0, "kinetic_energy_and_motion": "Co 67%, Ca 33%"}, {"frequency_cm-1": 143, "symmetry": "E2u", "allowed_in": "neither Raman nor infrared", "gruneisen_parameter": 2.5, "slope_cm-1_per_GPa": 4.4, "kinetic_energy_and_motion": "Ca 95%"}, {"frequency_cm-1": 164, "symmetry": "B2g", "allowed_in": "neither Raman nor infrared", "gruneisen_parameter": 1.3, "slope_cm-1_per_GPa": 2.6, "kinetic_energy_and_motion": "Ca 75%"}, {"frequency_cm-1": 177, "symmetry": "E1u", "allowed_in": "infrared", "gruneisen_parameter": 1.44, "slope_cm-1_per_GPa": 3.1, "kinetic_energy_and_motion": "Ca 40%, Co 40%, N 20%; shifts CoN₃ groups"}, {"frequency_cm-1": 178, "symmetry": "B1u", "allowed_in": "neither Raman nor infrared", "gruneisen_parameter": 1.66, "slope_cm-1_per_GPa": 3.6, "kinetic_energy_and_motion": "Ca 100%"}, {"frequency_cm-1": 183, "symmetry": "E1g", "allowed_in": "Raman", "gruneisen_parameter": 1.02, "slope_cm-1_per_GPa": 2.2, "kinetic_energy_and_motion": "Ca 95%"}, {"frequency_cm-1": 188, "symmetry": "E2g", "allowed_in": "Raman", "gruneisen_parameter": 1.83, "slope_cm-1_per_GPa": 4.2, "kinetic_energy_and_motion": "Ca 67%, Co 22%"}, {"frequency_cm-1": 192, "symmetry": "A1g", "allowed_in": "Raman", "gruneisen_parameter": 1.68, "slope_cm-1_per_GPa": 3.9, "kinetic_energy_and_motion": "Ca 100%"}, {"frequency_cm-1": 203, "symmetry": "A2u", "allowed_in": "infrared", "gruneisen_parameter": 1.78, "slope_cm-1_per_GPa": 4.3, "kinetic_energy_and_motion": "Ca 51%, Co 46%"}, {"frequency_cm-1": 214, "symmetry": "B1u", "allowed_in": "neither Raman nor infrared", "gruneisen_parameter": 0.9, "slope_cm-1_per_GPa": 2.3, "kinetic_energy_and_motion": "Ca 85%, N 15%"}, {"frequency_cm-1": 219, "symmetry": "A2g", "allowed_in": "neither Raman nor infrared", "gruneisen_parameter": 2.64, "slope_cm-1_per_GPa": 7.0, "kinetic_energy_and_motion": "N 64%, Ca 36%; turns CoN₃ groups"}, {"frequency_cm-1": 219, "symmetry": "E1u", "allowed_in": "infrared", "gruneisen_parameter": 2.04, "slope_cm-1_per_GPa": 5.4, "kinetic_energy_and_motion": "Ca 89%"}, {"frequency_cm-1": 234, "symmetry": "B2u", "allowed_in": "neither Raman nor infrared", "gruneisen_parameter": 2.79, "slope_cm-1_per_GPa": 7.9, "kinetic_energy_and_motion": "N 77%, Ca 23%; turns CoN₃ groups"}, {"frequency_cm-1": 236, "symmetry": "E1g", "allowed_in": "Raman", "gruneisen_parameter": 2.48, "slope_cm-1_per_GPa": 7.1, "kinetic_energy_and_motion": "Ca 63%, N 37%"}, {"frequency_cm-1": 238, "symmetry": "E2g", "allowed_in": "Raman", "gruneisen_parameter": 1.07, "slope_cm-1_per_GPa": 3.1, "kinetic_energy_and_motion": "Ca 85%"}, {"frequency_cm-1": 244, "symmetry": "E2u", "allowed_in": "neither Raman nor infrared", "gruneisen_parameter": 1.89, "slope_cm-1_per_GPa": 5.6, "kinetic_energy_and_motion": "Ca 91%"}, {"frequency_cm-1": 260, "symmetry": "E2u", "allowed_in": "neither Raman nor infrared", "gruneisen_parameter": 1.1, "slope_cm-1_per_GPa": 3.5, "kinetic_energy_and_motion": "N 82%, Ca 18%; turns CoN₃ groups"}, {"frequency_cm-1": 261, "symmetry": "B1g", "allowed_in": "neither Raman nor infrared", "gruneisen_parameter": 0.32, "slope_cm-1_per_GPa": 1.0, "kinetic_energy_and_motion": "Ca 95%"}, {"frequency_cm-1": 266, "symmetry": "E1u", "allowed_in": "infrared", "gruneisen_parameter": 1.44, "slope_cm-1_per_GPa": 4.6, "kinetic_energy_and_motion": "Ca 80%, N 17%"}, {"frequency_cm-1": 270, "symmetry": "E2g", "allowed_in": "Raman", "gruneisen_parameter": 2.03, "slope_cm-1_per_GPa": 6.6, "kinetic_energy_and_motion": "Ca 62%, N 37%"}, {"frequency_cm-1": 271, "symmetry": "E1g", "allowed_in": "Raman", "gruneisen_parameter": 1.09, "slope_cm-1_per_GPa": 3.6, "kinetic_energy_and_motion": "Ca 53%, N 47%"}, {"frequency_cm-1": 271, "symmetry": "B2g", "allowed_in": "neither Raman nor infrared", "gruneisen_parameter": 0.88, "slope_cm-1_per_GPa": 2.9, "kinetic_energy_and_motion": "Ca 63%, N 20%, Co 18%"}, {"frequency_cm-1": 286, "symmetry": "A2u", "allowed_in": "infrared", "gruneisen_parameter": 1.52, "slope_cm-1_per_GPa": 5.3, "kinetic_energy_and_motion": "N 78%, Ca 18%; bends CoN₃ groups"}, {"frequency_cm-1": 300, "symmetry": "A1u", "allowed_in": "neither Raman nor infrared", "gruneisen_parameter": 0.76, "slope_cm-1_per_GPa": 2.8, "kinetic_energy_and_motion": "Ca 100%"}, {"frequency_cm-1": 308, "symmetry": "A2g", "allowed_in": "neither Raman nor infrared", "gruneisen_parameter": 0.41, "slope_cm-1_per_GPa": 1.5, "kinetic_energy_and_motion": "Ca 59%, N 41%"}, {"frequency_cm-1": 318, "symmetry": "E1u", "allowed_in": "infrared", "gruneisen_parameter": 0.91, "slope_cm-1_per_GPa": 3.5, "kinetic_energy_and_motion": "N 70%, Co 17%; bends CoN₃ groups"}, {"frequency_cm-1": 320, "symmetry": "E2g", "allowed_in": "Raman", "gruneisen_parameter": 0.4, "slope_cm-1_per_GPa": 1.5, "kinetic_energy_and_motion": "N 53%, Ca 29%, Co 18%; bends CoN₃ groups"}, {"frequency_cm-1": 334, "symmetry": "B2u", "allowed_in": "neither Raman nor infrared", "gruneisen_parameter": 0.51, "slope_cm-1_per_GPa": 2.0, "kinetic_energy_and_motion": "Ca 77%, N 23%"}, {"frequency_cm-1": 339, "symmetry": "A1g", "allowed_in": "Raman", "gruneisen_parameter": 0.87, "slope_cm-1_per_GPa": 3.6, "kinetic_energy_and_motion": "Ca 100%"}, {"frequency_cm-1": 361, "symmetry": "E2u", "allowed_in": "neither Raman nor infrared", "gruneisen_parameter": 1.34, "slope_cm-1_per_GPa": 5.8, "kinetic_energy_and_motion": "N 90%"}, {"frequency_cm-1": 365, "symmetry": "B1g", "allowed_in": "neither Raman nor infrared", "gruneisen_parameter": 1.63, "slope_cm-1_per_GPa": 7.2, "kinetic_energy_and_motion": "N 95%"}, {"frequency_cm-1": 366, "symmetry": "A2g", "allowed_in": "neither Raman nor infrared", "gruneisen_parameter": 1.6, "slope_cm-1_per_GPa": 7.1, "kinetic_energy_and_motion": "N 95%"}, {"frequency_cm-1": 371, "symmetry": "E1u", "allowed_in": "infrared", "gruneisen_parameter": 1.18, "slope_cm-1_per_GPa": 5.3, "kinetic_energy_and_motion": "N 84%"}, {"frequency_cm-1": 400, "symmetry": "B2g", "allowed_in": "neither Raman nor infrared", "gruneisen_parameter": 1.12, "slope_cm-1_per_GPa": 5.4, "kinetic_energy_and_motion": "N 70%, Ca 30%"}, {"frequency_cm-1": 431, "symmetry": "E1g", "allowed_in": "Raman", "gruneisen_parameter": 1.05, "slope_cm-1_per_GPa": 5.5, "kinetic_energy_and_motion": "N 100%"}, {"frequency_cm-1": 436, "symmetry": "E2g", "allowed_in": "Raman", "gruneisen_parameter": 1.14, "slope_cm-1_per_GPa": 6.0, "kinetic_energy_and_motion": "N 94%"}, {"frequency_cm-1": 478, "symmetry": "A2u", "allowed_in": "infrared", "gruneisen_parameter": 1.09, "slope_cm-1_per_GPa": 6.3, "kinetic_energy_and_motion": "N 97%"}, {"frequency_cm-1": 550, "symmetry": "B1u", "allowed_in": "neither Raman nor infrared", "gruneisen_parameter": 1.03, "slope_cm-1_per_GPa": 6.8, "kinetic_energy_and_motion": "N 85%, Ca 15%"}, {"frequency_cm-1": 657, "symmetry": "E1u", "allowed_in": "infrared", "gruneisen_parameter": 1.04, "slope_cm-1_per_GPa": 8.2, "kinetic_energy_and_motion": "N 80%, Co 20%; stretches Co–N antisymmetrically"}, {"frequency_cm-1": 659, "symmetry": "E2g", "allowed_in": "Raman", "gruneisen_parameter": 1.03, "slope_cm-1_per_GPa": 8.2, "kinetic_energy_and_motion": "N 80%, Co 20%; stretches Co–N antisymmetrically"}, {"frequency_cm-1": 700, "symmetry": "B1u", "allowed_in": "neither Raman nor infrared", "gruneisen_parameter": 0.85, "slope_cm-1_per_GPa": 7.2, "kinetic_energy_and_motion": "N 100%; stretches Co–N symmetrically"}, {"frequency_cm-1": 701, "symmetry": "A1g", "allowed_in": "Raman", "gruneisen_parameter": 0.85, "slope_cm-1_per_GPa": 7.2, "kinetic_energy_and_motion": "N 100%; stretches Co–N symmetrically"}], "bulk_modulus_GPa": 83, "percent_change_of_axes_for_1_percent_of_volume": {"a": 0.32, "c": 0.35}}, "structure": {"cell": {"a": 6.234, "c": 12.082}, "sites": [["Ca", "12k", 0.4003, 0, 0.1221], ["Co", "2a", 0, 0, 0.25], ["N", "4d", "1/3", "2/3", 0], ["N", "6g", 0.7085, 0, 0.25]], "relaxed_in": "r²SCAN", "starting_structure": "a guess, made by putting other elements into another crystal's structure, and relaxing or resizing it with learned potentials"}, "ground_state": {"method": "r²SCAN", "program": "dft", "energy_above_hull_meV_per_atom": 0, "magnetic_order": "antiferromagnetic"}, "notes_on_the_results": {"notes": ["A separate calculation of its harmonic spectrum, by frozen waves, found no imaginary mode at its own wavevectors.", "The remaining notes are on the crystal's structure and ground state.", "Without a U, the gap in r²SCAN of a compound with moments on an open d shell can be several times too narrow."]}, "run_times": {"this_property": ["r²SCAN relaxation in a fixed cell, 6 runs (48 atoms, 54 k-points, spin-polarised): from 43 s (1 step) to 78 s (4 steps) on 16 vCPUs (AMD EPYC), summing to 6.5 min.", "r²SCAN finite-difference Γ-point phonons with their ground state, 3 runs (48 atoms, 45 k-points, spin-polarised): 20 to 38 min each on 16 vCPUs, summing to 95 min.", "Together these used 27 vCPU-hours."]}}